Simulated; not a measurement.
{"property": "XPS core-level shifts at a defect", "host": "α-quartz SiO₂", "formula": "SiO2", "space_group": "P3_221", "defect": "an interstitial K", "symbol": "K_i(+1)", "charge": 1, "series": ["Core-level shifts of the host's atoms around an interstitial guest in α-quartz SiO₂"], "method": "Every value is calculated by DFT, and not measured, in the plane-wave PAW program VASP 6.6.1. The cell has 144 sites, on a lattice from r²SCAN in our DFT code, with one mean-value k-point, a cutoff of 410 eV and the PAW files K_sv, O and Si_GW. The start is the lowest state of this charge in an earlier search of many sites, shapes and spins, in r²SCAN and HSE06. Its relaxation is in the meta-GGA r²SCAN, as a closed shell. That state's bonds, charges and core levels are used to choose at most three atoms, within 5.5 Å of the defect. On that structure, r²SCAN, the screened hybrid HSE06 and the GGA PBEsol give each one's binding energy as the difference of two total energies (ΔSCF), without and with a whole core hole. Its electron leaves the cell, the valence electrons relax, and the atoms and the other core electrons are held. The hole has no spin, and there is no spin–orbit coupling. Such an energy holds a constant of the PAW file, so only its shift is given, from a reference in the same supercell. Our own code aligns each cell with the perfect one by its far atoms' core levels, and takes out the potential of a charged defect's images, as Kumagai and Oba's point charges (Phys. Rev. B 89, 195205) in the crystal's calculated static permittivity. Bader charges are from critic2, with the smooth valence density summed in the whole density's basins, so they can differ from all-electron ones. The warm-ups start from neutral atoms' density, which in a charged cell draws a harmless warning from VASP's mixer (BRMIX).", "definitions": "A positive shift is to a higher binding energy. It's that between two peaks of one sample, with one Fermi level, in the limit of few defects. A defect that moves the Fermi level also moves all the peaks together, which isn't counted. A charged defect's own potential is counted, with no screening by free carriers or by a nearby defect of the other sign. The initial-state part is from the Kohn–Sham core level in the ground state, and the screening part is the rest, which is negative where the electrons screen the hole better than at the reference. The final state is the one that an SCF with a closed shell reached, and there are no satellites, widths or intensities. Few atoms lie beside a dilute defect, so a shift doesn't show that its peak could be seen. A small v is a vacancy.", "lab_check": "This method missed its lab check, whose mark was a mean miss of 25%. On 36 shifts of a host's atom with one or two known bonds changed, r²SCAN's mean miss was 0.63 eV, or 56% of the measured shifts' mean size (59% in HSE06 and 52% in PBEsol). Of the 34 that were measured at 0.3 eV or more, it gave 33 the right sign and 1 almost no shift, but it gave the smaller shift of Si–H in silicon the wrong sign. All are lines of O, C, Si, Ge or As, so no metal's line was checked, and none was measured at a lone defect in a bulk crystal. They are of the same bond at a surface, at an interface or in a film, where its strain, screening and charge differ. Our shift was too large in 13 of the 14 where our defect was charged (mostly O–H), and too small in 15 of the 22 where it was neutral. On 6 shifts between two forms of a guest, mostly in heavily doped or implanted samples, r²SCAN's mean miss was 2.55 eV (89%), with every sign right. Most of that miss is from two shifts in SiO₂ between forms of opposite charge, which it made about 2.5 times too large.", "known_error": "In our tests in r²SCAN, a cell about twice as large moved 35 shifts at 16 charged defects by a mean 0.02 eV (1.5% of their mean size) and at most 0.08, and 12 shifts at 6 neutral ones by a mean 0.04 eV (6%) and at most 0.15, at a deep defect in silicon. A cutoff of 600 eV with harder PAW files for the light elements moved 20 shifts by a mean 0.01 eV (0.7%). Like atoms' core levels in the perfect cells differ by up to 0.04 eV, and mostly by under 0.01, so a shift of under 0.1 eV means little. Searching 61 defects again, with three times the random moves, found a lower state at 7 of their 183 stable charges (4%).", "notes": ["A list of an atom's neighbours stops at twelve or fourteen, and may skip mere contacts, so more atoms can lie within its range of lengths.", "K's own line isn't given, as this defect is the reference for K's other forms in this crystal.", "In our tests on a few gas molecules, the frozen core of this PAW file for Si made Si 2p shifts about 10% larger than all-electron ΔSCF's in PySCF with bonds to F or Cl, and about 20% with bonds to O."], "lines": [{"line": "O 1s", "atom": "O5", "which": "the O whose bonds the defect changes most, or one of several such, which is on or near a site of its own, 2.6 Å from the nearest part of the defect", "neighbours_in_r²SCAN": "2 Si at 1.64 Å and 1 K at 2.58 Å", "Bader_charge_in_r²SCAN_e": -1.62, "against": "the line of O in the perfect crystal", "shift_eV": {"r²SCAN": 1.11, "HSE06": 1.12, "PBEsol": 1.09}, "agreement_between_methods": "The three methods agree on the sign. They span 0.03 eV, or 3% of their mean size.", "parts_in_r²SCAN_eV": {"initial_state": 1.23, "screening": -0.12}, "alignment_and_images_included_in_r²SCAN_eV": 0.79, "reference_sites_in_r²SCAN": [{"neighbours": "2 Si at 1.61 to 1.62 Å", "Bader_charge_e": -1.62}]}, {"line": "Si 2p", "atom": "Si8", "which": "of the Si at and around the defect, the one with the largest initial-state shift, which is on or near a site of its own, 3.0 Å from the nearest part of the defect", "neighbours_in_r²SCAN": "4 O at 1.59 to 1.64 Å", "Bader_charge_in_r²SCAN_e": 3.23, "against": "the line of Si in the perfect crystal", "shift_eV": {"r²SCAN": 1.14, "HSE06": 1.15, "PBEsol": 1.11}, "agreement_between_methods": "The three methods agree on the sign. They span 0.04 eV, or 4% of their mean size.", "parts_in_r²SCAN_eV": {"initial_state": 1.18, "screening": -0.04}, "alignment_and_images_included_in_r²SCAN_eV": 0.78, "reference_sites_in_r²SCAN": [{"neighbours": "4 O at 1.61 to 1.62 Å", "Bader_charge_e": 3.23}]}], "structure_in_r²SCAN": {"shape": "One K lies between the sites, with 8 O at 2.41 to 3.06 Å and 4 Si at 2.96 to 3.08 Å.", "largest_force_eV_per_Å": 0.02, "triplet_above_the_closed_shell_at_this_structure_and_k_point_eV": 6.86, "nearest_and_most_shifted_atoms": {"columns": "atom, x, y and z (Å from the defect's middle), Bader charge (e), and initial-state shift (eV; O 1s and Si 2p) from its own site in the perfect crystal, or for one of the defect's own atoms from its reference", "rows": ["K1 0.000 0.000 0.000 +0.84 –", "O2 -1.917 -1.451 0.108 -1.62 +1.17", "O3 2.213 0.941 -0.135 -1.62 +1.17", "O4 0.664 1.561 1.931 -1.62 +1.23", "O5 -1.667 0.204 -1.952 -1.62 +1.23", "O6 0.282 -2.259 1.391 -1.62 +1.15", "O7 1.810 -1.366 -1.414 -1.62 +1.15", "Si8 -2.751 -0.535 -0.963 +3.23 +1.18", "Si9 1.845 2.123 0.937 +3.23 +1.17", "O10 -1.853 1.989 1.384 -1.62 +0.99", "O11 -0.788 2.600 -1.405 -1.62 +0.99", "Si12 -1.185 -2.721 0.826 +3.23 +0.94", "Si13 2.946 -0.327 -0.854 +3.23 +0.94", "Si14 -0.826 1.665 2.601 +3.23 +1.05", "Si15 -1.018 1.549 -2.623 +3.23 +1.05", "O16 -1.248 0.209 3.165 -1.61 +0.85"]}, "primitive_cell_Å": ["4.9192 0.0000 0.0000", "-2.4596 4.2602 0.0000", "0.0000 0.0000 5.4160"], "supercell_matrix": [[-2, 1, 0], [-2, -3, 0], [2, 1, 2]], "nearest_image_Å": 13}, "run_times": ["r²SCAN relaxation in VASP, with core levels and a triplet's single point (145 atoms): 683 s on 16 vCPUs (AMD EPYC).", "r²SCAN relaxation of the perfect cell in VASP, with core levels and Bader charges (144 atoms): 271 s on 16 vCPUs (Intel Xeon).", "r²SCAN single point in VASP, and its Bader charges in critic2, 2 runs (144 to 145 atoms): 175 to 191 s each on 16 vCPUs (AMD EPYC).", "r²SCAN single points without a core hole and with each, in VASP, from a semilocal warm-up, 3 runs (144 to 145 atoms): 248 to 451 s each on 16 vCPUs (AMD EPYC, Intel Xeon).", "HSE06 single point without a core hole, in VASP, from a semilocal warm-up, 2 runs (144 to 145 atoms): 590 to 608 s each on 16 vCPUs (AMD EPYC).", "HSE06 single point with a core hole, in VASP, from a semilocal warm-up, 4 runs (144 to 145 atoms): 646 to 1,044 s each on 16 vCPUs (AMD EPYC).", "PBEsol single points without a core hole and with each, in VASP, from a semilocal warm-up, 3 runs (144 to 145 atoms): 152 to 177 s each on 16 vCPUs (AMD EPYC, Intel Xeon).", "PBEsol single point without a core hole, in VASP, from a semilocal warm-up (144 atoms): 74 s on 16 vCPUs (Intel Xeon)."]}